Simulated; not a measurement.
{"formula": "Hf3Zr3GaBi2", "space_group": "P-62m", "property": "electric field gradients and quadrupole couplings", "method": {"name": "r²SCAN", "program": "dft", "known_error": "In our tests on 74 crystals, 83 quadrupole couplings of various elements lay typically 10% from the measured ones, and within 25% four times in five, though small ones can be far off."}, "notes": ["The gradients are for atoms at rest. Vzz is the tensor's principal value of largest size. A coupling is the size of eQVzz/h, for the isotope's tabulated quadrupole moment Q (Stone, IAEA, INDC(NDS)-0833, 2021, and for Bi arXiv:2503.19488). The gradients are calculated with harder PAW data than usual, which can change the gradients at elements other than Bi by about a tenth.", "Spin–orbit coupling is left out, which can move the gradients at and beside Hf and Bi. In our tests it moved some heavy elements' by next to nothing, and Bi's in Bi₂Se₃ by over half."], "caution": "Some of these results are doubtful; see the notes after them.", "values": {"sites": {"Hf": {"Vzz_1e21_V_per_m2": -17.3, "asymmetry": 0.8, "isotope": "177Hf", "quadrupole_coupling_size_MHz": 1408, "highest_NQR_line_MHz": 281}, "Zr": {"Vzz_1e21_V_per_m2": 0.96, "asymmetry": 0.34, "isotope": "91Zr", "quadrupole_coupling_size_MHz": 4.09, "highest_NQR_line_MHz": 1.2}, "Ga": {"Vzz_1e21_V_per_m2": -7.49, "asymmetry": 0.0, "isotope": "69Ga", "quadrupole_coupling_size_MHz": 31.0, "highest_NQR_line_MHz": 15.5}, "Bi": {"Vzz_1e21_V_per_m2": 8.02, "asymmetry": 0.0, "Vzz_axis": "along c", "isotope": "209Bi", "quadrupole_coupling_size_MHz": 81.8, "highest_NQR_line_MHz": 13.6}}}, "structure": {"cell": {"a": 7.677, "c": 3.958}, "sites": [["Hf", "3f", 0.3901, 0, 0], ["Zr", "3g", 0.7598, 0, 0.5], ["Ga", "1a", 0, 0, 0], ["Bi", "2d", "1/3", "2/3", 0.5]], "relaxed_in": "r²SCAN", "starting_structure": "a calculated one from the Open Quantum Materials Database"}, "ground_state": {"method": "r²SCAN", "program": "dft", "energy_above_hull_meV_per_atom": 94, "magnetic_order": "none"}, "notes_on_the_results": {"notes": ["By Löwdin's projections, Bi's p orbital along the axis of Vzz holds 1.23 electrons, and the two across it 1.24 each on average. These counts move charge from anions to cations, so they compare only between sites with like neighbours, and to about 0.03 electron. In our tests an imbalance of under 0.2 electron followed the gradient poorly.", "At Hf, Zr and Ga, a coarser mesh of k-points may change the gradient by up to a quarter, or by 0.04 × 10²¹ V/m² where it is small.", "Where the asymmetry is near 1, Vzz's sign and axis say little.", "The remaining notes are on the crystal's structure and ground state.", "The crystal lies 94 meV per atom above another structure of this formula, one from OQMD in space group P-62m too but with its atoms arranged differently."]}, "run_times": {"this_property": ["r²SCAN single point with electric field gradients (9 atoms, 2,541 k-points, 800 eV cutoff): 1.9 min on 16 vCPUs (Intel Xeon).", "r²SCAN single point with electric field gradients (9 atoms, 1,296 k-points, 800 eV cutoff): 4.4 min on 4 vCPUs (Intel Xeon).", "r²SCAN single point (9 atoms, 637 k-points): 80 s on 4 vCPUs (Intel Xeon).", "Together these used 54 vCPU-minutes."]}}